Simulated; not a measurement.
{"formula": "Ba2AuO2Br", "space_group": "R-3m", "property": "relaxed structure and formation energy", "method": {"name": "r²SCAN+rVV10", "program": "dft"}, "notes": ["A learned potential took the relaxation's first steps, and DFT finished it. No distortion of lower symmetry was looked for, except any that an order of spins or orbitals brings, so the crystal may be unstable against one.", "The values with spin–orbit coupling rest on a further run, with no atom moved. All the others leave it out.", "The hull is built from a list of measured and predicted phases of these elements, in the same method. Most of those were relaxed by a learned potential and then loosely by DFT, which in a few left the potential's cell as it was.", "In our tests the cohesive energies of 22 transition metals missed by 0.4 eV per atom on average, and a compound carries its elements' errors in proportion.", "The formation energy is relative to bcc Ba, fcc Au, O₂ molecules and solid Br₂.", "Our list of phases has no other structure of this formula, so none was compared.", "In our tests on compounds of Rh, Ir, Pd, Pt or Au with oxygen or a halogen, the gap in r²SCAN+rVV10 was typically 30 to 50% narrower than HSE06's, which may itself be too wide.", "With spin–orbit coupling a gap in r²SCAN+rVV10 is usually too narrow, so it needn't be nearer the real one than the gap without."], "structure": {"cell": {"a": 4.317, "c": 29.646}, "sites": [["Ba", "6c", 0, 0, 0.2462], ["Au", "3a", 0, 0, 0], ["O", "6c", 0, 0, 0.0674], ["Br", "3b", 0, 0, 0.5]], "relaxed_in": "r²SCAN+rVV10", "before_relaxation": {"source": "a calculated one, made by putting other elements into a structure from the Materials Project or the Crystallography Open Database and relaxing it with the learned potential PET-OMat", "space_group": "R-3m", "cell": {"a": 4.396, "c": 30.392}, "sites": [["Ba", "6c", 0, 0, 0.2464], ["Au", "3a", 0, 0, 0], ["O", "6c", 0, 0, 0.0666], ["Br", "3b", 0, 0, 0.5]]}}, "values": {"formation_energy_eV_per_atom": -2.212, "energy_above_hull_meV_per_atom": 10, "cohesive_energy_eV_per_atom": 4.79, "band_gap_eV": 2.5, "gap_is_direct": true, "least_direct_gap_eV": 2.5, "density_g_per_cm3": 6.08, "volume_Å3_per_atom": 26.58, "magnetic_order": "none", "formation_energy_with_spin_orbit_eV_per_atom": -2.208, "band_gap_with_spin_orbit_eV": 2.38, "least_direct_gap_with_spin_orbit_eV": 2.38, "dimensions_of_bonding": 3, "is_polar": false, "nearest_neighbours_Å": {"Au–O": 2.0, "Ba–O": 2.56, "Ba–Br": 3.43}, "neighbours": {"Ba": "3 O at 2.56 Å and 3 Br at 3.43 Å [BaO₃Br₃ octahedron, angles 78 to 115°]", "Au": "2 O at 2.00 Å (180° apart)", "O": "1 Au at 2.00 Å and 3 Ba at 2.56 Å", "Br": "6 Ba at 3.43 Å"}, "shortest_distances_of_other_pairs_Å": {"Ba–Au": 3.59}, "lowest_mixture_of_other_formulas": [{"formula": "Ba2AuO3", "space_group": "Cmcm", "share_of_atoms": 0.5, "formation_energy_eV_per_atom": -2.154, "structure_is_by_analogy": true}, {"formula": "Ba2OBr2", "space_group": "Ibam", "share_of_atoms": 0.417, "formation_energy_eV_per_atom": -2.747, "structure_is_from": "the Materials Project"}, {"formula": "Au", "share_of_atoms": 0.083}], "energy_above_that_mixture_meV_per_atom": 10}, "notes_on_the_results": {"notes": ["Through its 3 O and 3 Br, Ba shares edges with 9 Ba, and corners with 3 Ba (Ba–Br–Ba 180°). That count leaves out Au.", "The relaxed crystal is itself among the listed phases, one built by analogy with a form of Ba₂CuO₂Br.", "No moments survive from a start with parallel spins.", "The band gap is direct, at the zone-boundary point k = (0.5, 0, 0.5). Here k is in the reciprocal axes of the conventional cell."], "on_the_method": {"known_error": "On compounds with a large volume per atom in our tests, it missed measured formation enthalpies by 0.06 eV per atom and volumes by 1.7% on average. Its competing phases and elements may have used any of our builds. Put on one zero, their energies agreed within 0.13 meV per atom in nine of ten, but about one magnetic run in fifty ended in another state."}}, "run_times": {"relaxation_and_ground_state": ["r²SCAN+rVV10 single point, 3 runs (6 atoms): from 5 s (64 k-points, spin-polarised) to 7 s (338 k-points) on 4 vCPUs (Intel Xeon), summing to 17 s.", "r²SCAN+rVV10 relaxation (6 atoms, 64 k-points, 6 steps): 9 s on 4 vCPUs (Intel Xeon).", "r²SCAN+rVV10 single point with band energies, 2 runs (6 atoms, 64 k-points): 6 s (bands at 25 k-points) and 7 s (bands at 49 k-points) on 4 vCPUs.", "r²SCAN+rVV10+SOC single point with band energies (6 atoms, 49 k-points, bands at 6 k-points): 6 s on 4 vCPUs (AMD EPYC).", "r²SCAN+rVV10+SOC single point with band energies (6 atoms, 49 k-points, with a search for the band edges over many further k-points): 10 s on 16 vCPUs (Intel Xeon).", "Together these used 5.7 vCPU-minutes."]}}